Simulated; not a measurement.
{"property": "XPS core-level shifts at a defect", "host": "rutile GeO₂", "formula": "GeO2", "space_group": "P4_2/mnm", "defect": "Ti on a site of Ge", "symbol": "Ti_Ge(0)", "charge": 0, "series": ["Core-level shifts of the host's atoms around a guest on a site of Ge in rutile GeO₂"], "method": "Every value is calculated by DFT, and not measured, in the plane-wave PAW program VASP 6.6.1. The cell has 144 sites, on a lattice from r²SCAN in our DFT code, with one mean-value k-point, a cutoff of 410 eV, a finer grid for the density than usual and the PAW files Ge_d_GW, O and Ti_sv. The start is the lowest state of this charge in an earlier search of many sites, shapes and spins, in r²SCAN and HSE06. Its relaxation is in the meta-GGA r²SCAN, as a closed shell. That state's bonds, charges and core levels are used to choose at most three atoms, within 5.5 Å of the defect. On that structure, r²SCAN, the screened hybrid HSE06 and the GGA PBEsol give each one's binding energy as the difference of two total energies (ΔSCF), without and with a whole core hole. Its electron leaves the cell, the valence electrons relax, and the atoms and the other core electrons are held. The hole has no spin, and there is no spin–orbit coupling. Such an energy holds a constant of the PAW file, so only its shift is given, from a reference in the same supercell. Our own code aligns each cell with the perfect one by its far atoms' core levels, and takes out the potential of a charged defect's images, as Kumagai and Oba's point charges (Phys. Rev. B 89, 195205) in the crystal's calculated static permittivity. Bader charges are from critic2, with the smooth valence density summed in the whole density's basins, so they can differ from all-electron ones. The warm-ups start from neutral atoms' density, which in a charged cell draws a harmless warning from VASP's mixer (BRMIX).", "definitions": "A positive shift is to a higher binding energy. It's that between two peaks of one sample, with one Fermi level, in the limit of few defects. A defect that moves the Fermi level also moves all the peaks together, which isn't counted. A charged defect's own potential is counted, with no screening by free carriers or by a nearby defect of the other sign. The initial-state part is from the Kohn–Sham core level in the ground state, and the screening part is the rest, which is negative where the electrons screen the hole better than at the reference. The final state is the one that an SCF with a closed shell reached, and there are no satellites, widths or intensities. Few atoms lie beside a dilute defect, so a shift doesn't show that its peak could be seen. A small v is a vacancy.", "lab_check": "This method missed its lab check, whose mark was a mean miss of 25%. On 36 shifts of a host's atom with one or two known bonds changed, r²SCAN's mean miss was 0.63 eV, or 56% of the measured shifts' mean size (59% in HSE06 and 52% in PBEsol). Of the 34 that were measured at 0.3 eV or more, it gave 33 the right sign and 1 almost no shift, but it gave the smaller shift of Si–H in silicon the wrong sign. All are lines of O, C, Si, Ge or As, so no metal's line was checked, and none was measured at a lone defect in a bulk crystal. They are of the same bond at a surface, at an interface or in a film, where its strain, screening and charge differ. Our shift was too large in 13 of the 14 where our defect was charged (mostly O–H), and too small in 15 of the 22 where it was neutral. On 6 shifts between two forms of a guest, mostly in heavily doped or implanted samples, r²SCAN's mean miss was 2.55 eV (89%), with every sign right. Most of that miss is from two shifts in SiO₂ between forms of opposite charge, which it made about 2.5 times too large.", "known_error": "In our tests in r²SCAN, a cell about twice as large moved 35 shifts at 16 charged defects by a mean 0.02 eV (1.5% of their mean size) and at most 0.08, and 12 shifts at 6 neutral ones by a mean 0.04 eV (6%) and at most 0.15, at a deep defect in silicon. A cutoff of 600 eV with harder PAW files for the light elements moved 20 shifts by a mean 0.01 eV (0.7%). Like atoms' core levels in the perfect cells differ by up to 0.04 eV, and mostly by under 0.01, so a shift of under 0.1 eV means little. Searching 47 defects again, with three times the random moves, found a state that was over 0.1 eV lower at 5 of their 154 stable charges (3%), all in oxides.", "notes": ["Ti's own line isn't given, as this defect is the reference for Ti's other forms in this crystal."], "lines": [{"line": "O 1s", "atom": "O5", "which": "the O whose bonds the defect changes most, or one of several such, which is on or near a site of its own, 1.9 Å from the nearest part of the defect", "neighbours_in_r²SCAN": "2 Ge at 1.88 to 1.90 Å and 1 Ti at 1.93 Å", "Bader_charge_in_r²SCAN_e": -1.26, "against": "the line of O in the perfect crystal", "shift_eV": {"r²SCAN": -0.33, "HSE06": -0.31, "PBEsol": -0.33}, "agreement_between_methods": "The three methods agree on the sign. They span 0.02 eV, or 6% of their mean size.", "parts_in_r²SCAN_eV": {"initial_state": -0.14, "screening": -0.19}, "alignment_and_images_included_in_r²SCAN_eV": 0.06, "reference_sites_in_r²SCAN": [{"neighbours": "3 Ge at 1.88 to 1.91 Å", "Bader_charge_e": -1.29}]}, {"line": "Ge 2p", "atom": "Ge9", "which": "of the Ge at and around the defect, the one with the largest initial-state shift, which is on or near a site of its own, 2.9 Å from the nearest part of the defect", "neighbours_in_r²SCAN": "6 O at 1.87 to 1.91 Å", "Bader_charge_in_r²SCAN_e": 2.59, "against": "the line of Ge in the perfect crystal", "shift_eV": {"r²SCAN": -0.04, "HSE06": -0.03, "PBEsol": -0.04}, "agreement_between_methods": "The three methods agree that it's within 0.1 eV of zero. They span 0.01 eV.", "parts_in_r²SCAN_eV": {"initial_state": -0.02, "screening": -0.02}, "alignment_and_images_included_in_r²SCAN_eV": 0.06, "reference_sites_in_r²SCAN": [{"neighbours": "6 O at 1.88 to 1.91 Å", "Bader_charge_e": 2.58}]}], "structure_in_r²SCAN": {"shape": "One Ti lies on a 6-fold site of Ge, with 6 O at 1.93 to 1.95 Å.", "largest_force_eV_per_Å": 0.02, "nearest_and_most_shifted_atoms": {"columns": "atom, x, y and z (Å from the defect's middle), Bader charge (e), and initial-state shift (eV; Ge 2p and O 1s) from its own site in the perfect crystal, or for one of the defect's own atoms from its reference", "rows": ["Ti1 0.000 0.000 0.000 +2.37 –", "O2 -0.873 -0.873 -1.481 -1.26 -0.13", "O3 0.874 0.874 -1.481 -1.26 -0.13", "O4 -0.873 -0.873 1.482 -1.26 -0.14", "O5 0.874 0.874 1.482 -1.26 -0.14", "O6 -1.380 1.381 0.001 -1.26 -0.09", "O7 1.381 -1.380 0.000 -1.26 -0.09", "Ge8 0.001 0.000 -2.892 +2.59 -0.01", "Ge9 0.001 0.000 2.893 +2.59 -0.02", "O10 -3.058 -1.347 0.000 -1.29 +0.01", "O11 -1.347 -3.058 0.000 -1.29 +0.01", "O12 1.348 3.058 0.000 -1.29 +0.01", "O13 3.059 1.348 0.000 -1.29 +0.01", "O14 -1.349 1.350 -2.868 -1.29 +0.00", "O15 -1.349 1.350 2.869 -1.29 +0.00", "O16 1.350 -1.349 -2.868 -1.29 +0.00", "O17 -3.556 -3.556 -1.435 -1.29 +0.04", "O18 3.557 3.557 -1.435 -1.29 +0.04"]}, "primitive_cell_Å": ["0.0000 0.0000 2.8701", "4.4116 0.0000 0.0000", "0.0000 4.4116 0.0000"], "supercell_matrix": [[3, 0, 2], [-3, 2, 0], [-3, 0, 2]], "nearest_image_Å": 12.3}, "run_times": ["r²SCAN relaxation in VASP, with core levels and a triplet's single point (144 atoms): 899 s on 16 vCPUs (AMD EPYC).", "r²SCAN relaxation of the perfect cell in VASP, with core levels (144 atoms): 446 s on 16 vCPUs (AMD EPYC).", "r²SCAN single point in VASP, and its Bader charges in critic2, 2 runs (144 atoms): 399 to 471 s each on 16 vCPUs (AMD EPYC, Intel Xeon).", "r²SCAN single points without a core hole and with each, in VASP, from a semilocal warm-up, 3 runs (144 atoms): 334 to 1,482 s each on 16 vCPUs (AMD EPYC, Intel Xeon).", "HSE06 single point without a core hole, in VASP, from a semilocal warm-up, 2 runs (144 atoms): 1,291 to 1,400 s each on 16 vCPUs (AMD EPYC, Intel Xeon).", "HSE06 single point with a core hole, in VASP, from a semilocal warm-up, 4 runs (144 atoms): 765 to 1,505 s each on 16 vCPUs (AMD EPYC, Intel Xeon).", "PBEsol single points without a core hole and with each, in VASP, from a semilocal warm-up, 3 runs (144 atoms): 226 to 352 s each on 16 vCPUs (AMD EPYC).", "PBEsol single point without a core hole, in VASP, from a semilocal warm-up (144 atoms): 263 s on 16 vCPUs (AMD EPYC)."]}